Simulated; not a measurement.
{"formula": "Ba2CuPaS5", "space_group": "Cmc2_1", "property": "Bader charges", "method": {"name": "r²SCAN+rVV10, with Bader's analysis of the density", "program": "our DFT code", "known_error": "In our tests on over 100 crystals, our DFT code's and VASP's mean charges of an element differed by 0.01 e in the median, and by about 0.3 e at most, in perchlorates, where our DFT code's match a calculation with all the electrons."}, "notes": ["Sites are numbered by element in the order of the structure's list, and are given only where an element's atoms differ by 0.05 e or more.", "A Bader charge is not an oxidation state: in a salt it's usually smaller, and in an alloy it also counts how the atoms share the space.", "Our own script averages the atoms' charges, and gives any maximum of the density on a bond between two like atoms of a non-metal or metalloid to those atoms.", "The values leave out spin–orbit coupling.", "The remaining notes are on the crystal's structure and ground state.", "Few compounds of Pa have been made, so a missing competing phase is likelier than usual.", "r²SCAN+rVV10 puts Cu's and Ag's filled d levels too high, so such a compound's gap is typically 0.6 to 1.1 eV too narrow, and can close.", "With spin–orbit coupling a gap in r²SCAN+rVV10 is usually too narrow, so it needn't be nearer the real one than the gap without."], "structure": {"cell": {"a": 4.11, "b": 17.408, "c": 12.829}, "sites": [["Ba", "4a", 0, 0.1128, 0], ["Ba", "4a", 0, 0.1161, 0.3563], ["Cu", "4a", 0, 0.4362, 0.2668], ["Pa", "4a", 0, 0.1908, 0.6721], ["S", "4a", 0, 0.0441, 0.6763], ["S", "4a", 0, 0.3018, 0.0339], ["S", "4a", 0, 0.3059, 0.312], ["S", "4a", 0, 0.3399, 0.677], ["S", "4a", 0, 0.5001, 0.421]], "relaxed_in": "r²SCAN+rVV10", "starting_structure": "a calculated one from the Alexandria database"}, "values": {"mean_charges_e": {"Ba": 1.47, "Cu": 0.48, "Pa": 2.29, "S": -1.14}, "charges_of_unlike_sites_e": {"S1": -0.97, "S2": -1.17, "S3": -1.14, "S4": -1.2, "S5": -1.23}, "mean_basin_volumes_Å3": {"Ba": 25.9, "Cu": 13.7, "Pa": 18.9, "S": 29.0}}, "ground_state": {"method": "r²SCAN+rVV10", "program": "our DFT code", "energy_above_hull_meV_per_atom": 0, "magnetic_order": "none"}, "run_times": {"this_property": ["Our DFT code, r²SCAN+rVV10 single point with Bader charges (18 atoms, 120 k-points): 38 s on 16 vCPUs (Intel Xeon)."]}}